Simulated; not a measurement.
{"formula": "Rb4CuCd3F12", "space_group": "I4/mmm", "property": "relaxed structure and formation energy", "method": {"name": "r²SCAN+U (U = 3 eV on Cu)", "program": "dft", "known_error": "On oxides, oxysalts and halides of mono- and divalent Cu in our tests, each left out of the fit of its elements' energies, it missed measured formation enthalpies by 0.02 eV per atom on average. Its competing phases and elements may have used any of our builds. Put on one zero, their energies agreed within 0.13 meV per atom in nine of ten, but about one magnetic run in fifty ended in another state."}, "notes": ["A learned potential took the relaxation's first steps, and DFT finished it. No distortion of lower symmetry was looked for, except any that an order of spins or orbitals brings, so the crystal may be unstable against one.", "The hull is built from a list of measured and predicted phases of these elements, in the same method. Most of those were relaxed by a learned potential and then loosely by DFT, which in a few left the potential's cell as it was.", "The energies of the metals with a U, and of O₂, F₂ and Cl₂, each have a shift that is fitted to measured formation enthalpies.", "A label such as Cd1 counts that element's sites, in the structure's order.", "The formation energy is relative to bcc Rb, Cu's fitted energy, hcp Cd and F₂'s fitted energy.", "Our list of phases has no other structure of this formula, so none was compared.", "In our tests on five chlorides and bromides, the gap in r²SCAN with a U was up to 1.5 eV too narrow. We have tested no fluoride, whose gap may be several eV too narrow.", "r²SCAN+U can choose the wrong magnetic order, or give one to a crystal that really has none.", "With a U, an order of the d orbitals can distort a crystal far more than it really does."], "caution": "Some of these results are doubtful; see the notes after them.", "structure": {"cell": {"a": 8.721, "c": 8.586}, "sites": [["Rb", "8f", 0.25, 0.25, 0.25], ["Cu", "2a", 0, 0, 0], ["Cd", "2b", 0, 0, 0.5], ["Cd", "4c", 0, 0.5, 0], ["F", "4d", 0, 0.5, 0.25], ["F", "4e", 0, 0, 0.2255], ["F", "8i", 0.2426, 0, 0], ["F", "8j", 0.2527, 0.5, 0]], "relaxed_in": "r²SCAN+U (U = 3 eV on Cu)", "before_relaxation": {"source": "a calculated one from the Alexandria database", "space_group": "Im-3m", "cell": {"a": 8.826}, "sites": [["Rb", "8c", 0.25, 0.25, 0.25], ["Cu", "2a", 0, 0, 0], ["Cd", "6b", 0, 0.5, 0.5], ["F", "12d", 0.25, 0, 0.5], ["F", "12e", 0.2374, 0, 0]]}}, "values": {"formation_energy_eV_per_atom": -2.632, "energy_above_hull_meV_per_atom": 13, "band_gap_eV": 2.44, "density_g_per_cm3": 4.94, "volume_Å3_per_atom": 16.33, "magnetic_order": "ferromagnetic", "kind_of_order_is_decided_in_this_method": false, "net_moment_μB_per_formula_unit": 1.0, "dimensions_of_bonding": 3, "is_polar": false, "nearest_neighbours_Å": {"Cu–F": 1.94, "Cd–F": 2.15, "Rb–F": 3.06}, "neighbours": {"Rb": "12 F (8 at 3.06, 2 at 3.08 and 2 at 3.09 Å) [RbF₁₂ cuboctahedron]", "Cu": "6 F (2 at 1.94 and 4 at 2.12 Å) [CuF₆ octahedron]", "Cd1": "6 F (4 at 2.16 and 2 at 2.36 Å) [CdF₆ octahedron]", "Cd2": "6 F (2 at 2.15, 2 at 2.20 and 2 at 2.25 Å) [CdF₆ octahedron]", "F1 and F4": "2 Cd at 2.15 to 2.20 Å (180° apart) and 4 Rb at 3.06 to 3.08 Å", "F2 and F3": "1 Cu at 1.94 to 2.12 Å, 1 Cd at 2.25 to 2.36 Å (Cu–F–Cd 180°) and 4 Rb at 3.06 to 3.09 Å"}, "shortest_distances_of_other_pairs_Å": {"Rb–Cu": 3.76, "Rb–Cd": 3.76}, "lowest_mixture_of_other_formulas": [{"formula": "RbCdF3", "space_group": "Pm-3m", "share_of_atoms": 0.75, "formation_energy_eV_per_atom": -2.724, "structure_is_from": "the Materials Project"}, {"formula": "RbCuF3", "space_group": "I4/mcm", "share_of_atoms": 0.25, "formation_energy_eV_per_atom": -2.406, "structure_is_from": "the Materials Project"}], "energy_above_that_mixture_meV_per_atom": 13}, "notes_on_the_results": {"notes": ["Another state ties with parallel spins, which are shown by convention.", "The crystal's relaxation began in space group Im-3m with 20 atoms in the primitive cell, and didn't keep that symmetry.", "Through its 6 F, Cu shares corners with 6 Cd. Through its 6 F, each Cd shares corners with 2 Cu and 4 Cd (Cd–F–Cd 180°). That count leaves out Rb.", "The magnetic order is undecided, since the lowest states are too close to rank with confidence. The spins lie 7.5 Å or more apart and hardly couple, so they would be paramagnetic at all but the lowest temperatures.", "The gap depends on the order: in r²SCAN+U and on the same k-points, another state, with opposed spins and no net moment, has a gap that is 0.11 eV wider.", "Occupations of the d shells' natural orbitals, out of 1 for each spin, with U = 3 eV on Cu: Cu, majority 1.00 × 3, 0.99 × 2 and minority 1.00 × 3, 0.99, 0.18.", "The electrons with a U may settle in several states, and this is the lowest that a search found in this cell. The orbitals with a U have less symmetry than the starting structure, and the atoms were free to follow.", "Whether the band gap is direct is left open, since the calculated cell is nearly 4 copies of a smaller one, whose bands it folds together."]}, "run_times": {"relaxation_and_ground_state": ["The learned potential PET-MAD, first guess at the structure, which DFT may not use (20 atoms): 10 s on 4 vCPUs (AMD EPYC).", "r²SCAN+U single point (20 atoms, 3×3×3 k-mesh, spin-polarised): 34 s on 4 vCPUs (Intel Xeon).", "r²SCAN+U search for the lowest filling of the orbitals, 3 runs (20 atoms, 2×2×2 k-mesh, spin-polarised, light settings): 18 s to 1.9 min each on 4 vCPUs (Intel Xeon), summing to 3.0 min.", "r²SCAN+U single point, 12 runs: from 9 s (20 atoms, 3×3×3 k-mesh, light settings) to 45 s (40 atoms, 16 k-points, spin-polarised, light settings) on 4 vCPUs (Intel Xeon), summing to 4.6 min.", "r²SCAN+U single point (40 atoms, 16 k-points, spin-polarised, light settings): 29 s on 16 vCPUs (Intel Xeon).", "r²SCAN+U relaxation (20 atoms, 3×3×3 k-mesh, spin-polarised, 5 steps): 44 s on 4 vCPUs (Intel Xeon).", "r²SCAN+U relaxation, 5 runs (spin-polarised): from 12 s (20 atoms, 3×3×3 k-mesh, 7 steps) to 54 s (40 atoms, 108 k-points, 2 steps) on 16 vCPUs (Intel Xeon), summing to 2.2 min.", "r²SCAN+U single point with band energies, 2 runs (20 atoms, 6×6×6 k-mesh, spin-polarised): 30 s (bands at 9 k-points) and 31 s (bands at 38 k-points) on 16 vCPUs (Intel Xeon).", "Together these used 96 vCPU-minutes."]}}